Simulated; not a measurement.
{"formula": "Ca2Rh3CuAs4", "space_group": "P-4m2", "property": "orbital make-up of the electronic states", "method": {"name": "r²SCAN, with Löwdin's projections of the states", "program": "our DFT code", "known_error": "In our tests on 61 crystals, our DFT code and VASP agreed within 0.05 eV on a centre and 1 point on a share nine times in ten, but another choice of orbitals often changes a share by 10 to 60% of itself, and typically moves a centre by 0.1 eV, or by 0.3 for an early metal's d and 0.7 for a metal's p."}, "notes": ["Our DFT code projects the states on free atoms' orbitals, made orthogonal by Löwdin's method, and our own script averages over energy, so counts and shares are approximate.", "A shell's centre is the mean energy of the middle 80% of its filled states, over all its element's atoms, and its marks are the means around their 10% and 90% points. Its count includes its share of the bonds, so a formally empty shell has one too.", "Energies are from the Fermi level, and states are counted down to −12 eV, or −17 for As 4s and As 4p. A shell may have gaps between its marks, so its centre is a mean and needn't be a level. Weight in a distant band can pull a mark far out, and the centre too.", "Densities of states are of both spins, and are converged to about 5%, except beside narrow peaks and in dips. Those at the Fermi level are averaged over about 0.1 eV, so beside a steep edge they take in its tail.", "The rest of the states lies in shells that aren't named, such as most elements' outer s, or in no orbital, as between the atoms. Most metals' empty p shells aren't projected on, so their neighbours' counts and shares take in part of that weight.", "The empty d shell of Ca is projected on for the shares, and not for the counts.", "The d shell of Ca is wide enough to take in part of the neighbours' states, so its weight at the Fermi level can be too high."], "structure": {"cell": {"a": 4.295, "c": 9.769}, "sites": [["Ca", "2g", 0, 0.5, 0.252], ["Rh", "1a", 0, 0, 0], ["Rh", "2g", 0, 0.5, 0.6181], ["Cu", "1b", 0.5, 0.5, 0], ["As", "1c", 0.5, 0.5, 0.5], ["As", "1d", 0, 0, 0.5], ["As", "2g", 0, 0.5, 0.868]], "relaxed_in": "r²SCAN", "starting_structure": "a calculated one from the Alexandria database"}, "values": {"filled_shells": {"Rh 4d": {"electrons_per_atom": 8.4, "centre_eV": -2.84, "lower_mark_eV": -5.3, "upper_mark_eV": -0.9}, "Cu 3d": {"electrons_per_atom": 9.7, "centre_eV": -3.22, "lower_mark_eV": -4.4, "upper_mark_eV": -2.2}, "As 4s": {"electrons_per_atom": 1.7, "centre_eV": -11.82, "lower_mark_eV": -13.0, "upper_mark_eV": -6.7}, "As 4p": {"electrons_per_atom": 3.8, "centre_eV": -4.05, "lower_mark_eV": -6.1, "upper_mark_eV": -0.8}}, "states_at_the_fermi_level_per_eV_per_atom": 0.55, "mean_states_per_eV_per_atom_in_ranges_from_the_fermi_level": {"−1.5 to 0 eV": 0.64, "−0.3 to 0 eV": 0.59, "0 to 0.3 eV": 0.51, "0 to 1.5 eV": 0.35}, "shares_at_the_fermi_level_percent": {"Rh 4d": 42, "As 4p": 31, "Ca 3d": 11, "As 4s": 6, "Cu 3d": 4, "the rest": 7}, "states_at_the_fermi_level_per_eV_per_atom_of_its_element": {"Ca 3d": 0.3, "Rh 4d": 0.78, "Cu 3d": 0.19, "As 4s": 0.081, "As 4p": 0.42}}, "ground_state": {"method": "r²SCAN", "program": "our DFT code", "energy_above_hull_meV_per_atom": 106, "magnetic_order": "none"}, "notes_on_the_results": {"notes": ["Within 1.5 eV of the Fermi level the density of states, per eV and atom and averaged over about 0.1 eV, is highest (0.72) at −1.30 eV. Within 1.5 eV of the Fermi level it is lowest (0.24) at +1.15 eV."]}, "run_times": {"this_property": ["Our DFT code, r²SCAN single point with density of states, 2 runs (10 atoms, 256 k-points, 1,575-point k-mesh for the density of states): 30 to 35 s each on 16 vCPUs (AMD EPYC).", "Of these, the runs added for the analysis of the shells (methods run: r²SCAN) used 8.0 vCPU-minutes.", "Of these, the runs added for the analysis of the Fermi level (methods run: r²SCAN) used 9.3 vCPU-minutes.", "A calculation may also rest on runs that weren't added for it."]}}